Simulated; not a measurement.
{"formula": "Ag4Te2S", "space_group": "C2/m", "property": "band gap", "method": {"name": "HSE06, without phonons or spin–orbit coupling, but for the values that name the coupling", "program": "dft", "known_error": "In our tests HSE06 closed several narrow gaps, of up to 0.3 eV, and an optical one of 0.75 eV. A zero can also be false where the real crystal has a lower symmetry."}, "notes": ["The calculation keeps the crystal's symmetry, so it could miss a gap that needs orbitals or charges to order, or atoms to pair.", "The remaining notes are on the crystal's structure and ground state.", "r²SCAN puts Cu's and Ag's filled d levels too high, so such a compound's gap is typically 0.6 to 1.1 eV too narrow, and can close."], "values": {"band_gap_eV": 0.0, "band_gap_with_spin_orbit_eV": 0.0}, "structure": {"cell": {"a": 12.354, "b": 4.41, "c": 7.19, "beta": 123.67}, "sites": [["Ag", "4i", 0.1596, 0, 0.876], ["Ag", "4i", 0.3627, 0, 0.7986], ["Te", "4i", 0.3609, 0, 0.3931], ["S", "2a", 0, 0, 0]], "relaxed_in": "r²SCAN", "starting_structure": "a calculated one from the Alexandria database"}, "ground_state": {"method": "r²SCAN", "program": "dft", "energy_above_hull_meV_per_atom": 47, "band_gap_eV": 0.0, "band_gap_with_spin_orbit_eV": 0.0, "magnetic_order": "none"}, "notes_on_the_results": {"notes": ["The valence and conduction bands overlap, by at least 0.28 eV.", "When HSE06 is made self-consistent with spin–orbit coupling, any gap is still under 0.05 eV."]}, "run_times": {"this_property": ["HSE06 single point with band energies (7 atoms, 108 k-points, bands at 12 k-points): 25 s on 16 vCPUs (AMD EPYC).", "HSE06 single point (7 atoms, 108 k-points): 19 s on 16 vCPUs (AMD EPYC).", "HSE06+SOC single point with band energies (7 atoms, 108 k-points, bands at 4 k-points): 1.9 min on 32 vCPUs (AMD EPYC).", "Together these used 71 vCPU-minutes."]}}